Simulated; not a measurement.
{"formula": "La2Al3Ge", "space_group": "P-6m2", "property": "optical response and colour of a metal", "method": {"name": "r²SCAN", "program": "dft", "known_error": "In our tests on 21 metals, its reflectance near 633 nm missed the measured one by 4 percentage points in the median, but by 19 to 28 in copper, TiN and AuAl₂, and in an earlier test by 38 in VN."}, "notes": ["The spectrum is that of independent particles, without local fields or spin–orbit coupling. The free electrons' damping isn't calculated, but taken as 0.1 eV. The transitions between bands are smeared by 0.1 eV, and their lifetimes, which would smooth peaks and dips, are left out.", "A reflectance is a flat surface's at normal incidence, and the colour is that of its mirror reflection in daylight. They and ε are means over polarisations. The film is free-standing and has that mean ε, and the sunlight is AM1.5G. The sphere is far smaller than the wavelength, and a value for a range is a mean over photon energy.", "r²SCAN misplaces the f levels of La, so the transitions from or to them are unreliable.", "The lowest plasmon is taken as the first energy at which ε₁ rises through zero with an ε₂ under 2, or under 5 if that zero is sharp. The strongest peak of energy loss can lie far higher. Over 8 eV ε₁ often grazes zero, so the plasmon can be many eV wide, and another zero could have counted. Its energy hasn't been tested against measurement."], "caution": "The crystal's structure or ground state is in some doubt; see the notes after the results.", "values": {"unscreened_plasma_energy_of_free_electrons_eV": 3.65, "least_unscreened_plasma_energy_over_polarisations_eV": 3.15, "polarisation_of_plasmon_and_onset": "across c", "lowest_plasmon_eV": 12.86, "interband_onset_eV": null, "reflectance_percent": {"450 nm": 45, "550 nm": 53, "633 nm": 52, "650 nm": 52}, "permittivity_at_633_nm": {"ε1": 3.3, "ε2": 19}, "interband_ε2": {"0.5 eV": 3.5, "0.75 eV": 7.9, "1 eV": 24, "1.25 eV": 26, "1.5 eV": 27, "2 eV": 19, "3 eV": 13, "5 eV": 9.5}, "colour_CIELAB": {"L*": 78, "a*": -3, "b*": 6, "C*": 7}, "sunlight_absorbed_by_an_opaque_piece_percent": 48, "daylight_through_a_10_nm_film_percent": 23, "width_of_hyperbolic_range_eV": 0.0, "absorption_of_a_small_sphere_in_water_um2_per_um3": {"400 to 700 nm": 16, "700 to 1350 nm": 4.5}, "mean_interband_ε2_from_800_to_2500_nm": 19}, "structure": {"cell": {"a": 4.37, "c": 8.949}, "sites": [["La", "2g", 0, 0, 0.2505], ["Al", "1c", "1/3", "2/3", 0], ["Al", "1d", "1/3", "2/3", 0.5], ["Al", "1e", "2/3", "1/3", 0], ["Ge", "1f", "2/3", "1/3", 0.5]], "relaxed_in": "r²SCAN", "starting_structure": "a calculated one from the Materials Project"}, "ground_state": {"method": "r²SCAN", "program": "dft", "energy_above_hull_meV_per_atom": 21, "magnetic_order": "none"}, "notes_on_the_results": {"notes": ["The free electrons' plasma energy is 3.65 eV (3.9 across c and 3.1 along c). The plasmon is given for light polarised across c, where the crystal conducts best. That polarisation's ε₁ first rises through zero at 0.67 eV, but with an ε₂ of 14 that is too damped to count as a plasmon. The lowest zero that is sharp, or has little loss, is the plasmon at 12.86 eV.", "Up to 8 eV, the mean ε₂ of the transitions between bands has a local peak of 29 at 1.4 eV. For light polarised across c, the ε₂ of the transitions between bands is already over 1 at 0.3 eV, the lowest energy that is looked at, so no onset is given. A clear window, in which it stays under 1 just above the plasmon, is looked for only where the plasmon lies under 5 eV.", "At 633 nm, by axis, ε is 7.1 + 20i across c and −4.2 + 18i along c. Depending on the polarisation, it reflects 49% across c and 57% along c, a contrast of 7 points by the unrounded values.", "The absorption of a small sphere of it in water has no strong, clear peak between 0.5 and 5 eV, but rises to 57 μm² per μm³ by 5 eV. The sphere's plasmon needs ε₁ near −3.5 and a small ε₂.", "From 2.47 eV to 4.02 eV, ε₁ is negative for one polarisation and positive for another, and that is the widest of several such stretches. But to count as hyperbolic it has to be larger in size than ε₂ in both, and no such range is 0.05 eV wide. Within that stretch it comes nearest at 3.77 eV, where ε is −2.2 + 13i across c and 1.9 + 11i along c.", "The remaining notes are on the crystal's structure and ground state.", "Another structure of this formula, one built by analogy with a form of Pr₂Al₃Ge, in space group Pmm2, lies 19 meV per atom below the crystal."]}, "run_times": {"this_property": ["r²SCAN single point with independent-particle optics (6 atoms, 500 k-points, 89 bands, k·p interpolation between the k-points): 51 s on 4 vCPUs (AMD EPYC)."]}}